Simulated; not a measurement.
{"formula": "W2Mn4Al3C3", "space_group": "C2/c", "property": "relaxed structure and formation energy", "method": {"name": "r²SCAN", "program": "dft", "known_error": "On magnetic metals in our tests, it missed measured formation enthalpies by 0.08 eV per atom and volumes by 2% on average. Its competing phases and elements may have used any of our builds. Put on one zero, their energies agreed within 0.13 meV per atom in nine of ten, but about one magnetic run in fifty ended in another state."}, "notes": ["A learned potential took the relaxation's first steps, and DFT finished it. No distortion of lower symmetry was looked for, except any that an order of spins or orbitals brings, so the crystal may be unstable against one.", "The values with spin–orbit coupling rest on a further run, with no atom moved and the spins started along c. All the others leave it out.", "The hull is built from a list of measured and predicted phases of these elements, in the same method. Most of those were relaxed by a learned potential and then loosely by DFT, which in a few left the potential's cell as it was.", "In our tests the cohesive energies of 22 transition metals missed by 0.4 eV per atom on average, and a compound carries its elements' errors in proportion.", "The states at the Fermi level are averaged over about 0.1 eV.", "A label such as Mn1 counts that element's sites, in the structure's order.", "Our list of phases has no other structure of this formula, so none was compared.", "r²SCAN can give a metal moments that are too large, or that the real one lacks, and can choose the wrong order."], "caution": "Some of these results are doubtful; see the notes after them.", "structure": {"cell": {"a": 8.84, "b": 5.063, "c": 13.59, "beta": 102.55}, "sites": [["W", "8f", 0.0579, 0.0868, 0.9162], ["Mn", "8f", 0.1129, 0.4197, 0.0895], ["Mn", "8f", 0.2187, 0.414, 0.4108], ["Al", "4e", 0, 0.5922, 0.25], ["Al", "8f", 0.1612, 0.0758, 0.2501], ["C", "4c", 0.25, 0.25, 0], ["C", "8f", 0.0857, 0.2577, 0.4998]], "relaxed_in": "r²SCAN", "before_relaxation": {"source": "a calculated one from the Open Quantum Materials Database", "space_group": "C2/c", "cell": {"a": 8.733, "b": 5.049, "c": 12.69, "beta": 103.11}, "sites": [["W", "8f", 0.0495, 0.0838, 0.898], ["Mn", "8f", 0.1101, 0.4173, 0.0819], ["Mn", "8f", 0.2221, 0.4166, 0.4182], ["Al", "4e", 0, 0.5049, 0.25], ["Al", "8f", 0.2064, 0.1247, 0.2498], ["C", "4c", 0.25, 0.25, 0], ["C", "8f", 0.0834, 0.2496, 0.5]]}}, "values": {"formation_energy_eV_per_atom": -0.124, "energy_above_hull_meV_per_atom": 111, "cohesive_energy_eV_per_atom": 5.33, "band_gap_eV": 0.0, "states_at_fermi_level_per_eV_per_atom": 0.34, "unenhanced_sommerfeld_coefficient_mJ_per_K2_per_mol_of_atoms": 0.8, "density_g_per_cm3": 7.88, "volume_Å3_per_atom": 12.37, "magnetic_order": "antiferromagnetic", "kind_of_order_is_decided_in_this_method": true, "net_moment_μB_per_formula_unit": 0.0, "formation_energy_with_spin_orbit_eV_per_atom": -0.115, "band_gap_with_spin_orbit_eV": 0.0, "states_at_fermi_level_with_spin_orbit_per_eV_per_atom": 0.34, "dimensions_of_bonding": 3, "is_polar": false, "nearest_neighbours_Å": {"W–C": 2.01, "Mn–C": 2.02, "Mn–Al": 2.73}, "neighbours": {"W": "3 C (1 at 2.01 and 2 at 2.07 Å), 3 Al (2 at 2.74 and 1 at 2.76 Å), 1 W at 2.83 Å and 8 Mn at 2.85 to 2.98 Å", "Mn1 and Mn2": "3 C at 2.02 to 2.08 Å, 3 Al at 2.73 to 2.75 Å, 4 W at 2.85 to 2.98 Å and 5 Mn at 2.89 to 2.96 Å", "Al1 and Al2": "4 Mn at 2.73 to 2.75 Å, 2 W at 2.74 to 2.76 Å and 6 Al at 2.83 to 3.00 Å [anticuboctahedron]", "C1": "2 W at 2.01 Å and 4 Mn (2 at 2.07 and 2 at 2.08 Å) [CW₂Mn₄ octahedron]", "C2": "4 Mn (2 at 2.02, 1 at 2.07 and 1 at 2.08 Å) and 2 W at 2.07 Å [CMn₄W₂ octahedron]"}, "lowest_mixture_of_other_formulas": [{"formula": "MnAl", "space_group": "P4/mmm", "share_of_atoms": 0.333, "formation_energy_eV_per_atom": -0.324, "structure_is_from": "the Materials Project"}, {"formula": "WC", "space_group": "P-6m2", "share_of_atoms": 0.333, "formation_energy_eV_per_atom": -0.177, "structure_is_from": "the Materials Project"}, {"formula": "Mn2AlC", "space_group": "P6_3/mmc", "share_of_atoms": 0.333, "formation_energy_eV_per_atom": -0.203, "structure_is_by_analogy": true}], "energy_above_that_mixture_meV_per_atom": 111}, "notes_on_the_results": {"notes": ["The crystal's relaxation moved far from the starting structure.", "Through its 3 C, W shares edges with 1 W and 2 Mn, and corners with 1 W (W–C–W 180°) and 8 Mn. Through its 3 C, each Mn shares edges with 1 W and 2 Mn, and corners with 4 W and 5 Mn (Mn–C–Mn 91 to 180°). That count leaves out Al.", "The formation energy is relative to bcc W, antiferromagnetic δ-Mn (lower in r²SCAN than its usual form), fcc Al and graphite."]}, "run_times": {"relaxation_and_ground_state": ["The learned potential PET-OMat, first guess at the structure, which DFT may not use (24 atoms): 7 s on 4 vCPUs (AMD EPYC).", "r²SCAN single point (24 atoms, 36 k-points, spin-polarised): 28 s on 4 vCPUs (Intel Xeon).", "r²SCAN single point, 27 runs: from 12 s (24 atoms, 192 k-points, light settings) to 86 s (24 atoms, 300 k-points, spin-polarised) on 16 vCPUs, summing to 19 min.", "r²SCAN relaxation, 4 runs (24 atoms, spin-polarised): from 40 s (144 k-points, 6 steps) to 2.5 min (180 k-points, 12 steps) on 16 vCPUs, summing to 5.4 min.", "r²SCAN single point with band energies (24 atoms, 300 k-points, bands at 234 k-points, spin-polarised): 4.5 min on 16 vCPUs (Intel Xeon).", "r²SCAN single point with density of states (24 atoms, 72 k-points, 576-point k-mesh for the density of states, spin-polarised): 84 s on 16 vCPUs (Intel Xeon).", "r²SCAN+SOC single point with density of states (24 atoms, 72 k-points, 576-point k-mesh for the density of states): 4.3 min on 16 vCPUs (Intel Xeon).", "Together these used 9.3 vCPU-hours."]}}